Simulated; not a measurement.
{"material": "R3m KNO₃(11-20) on P-4m2 InGaAs₂(100) [zincblende (110)]", "family": "junctions of semiconductors and insulators", "design": {"substrate": "InGaAs2", "film": "KNO3", "fit": 1}, "method": "One abrupt interface between two stoichiometric slabs in vacuum, at 0 K, with the film strained to the substrate. Indices are on the axes of each space group's standard setting. Each crystal was relaxed beforehand in r²SCAN+rVV10 in VASP. The learned potential PET-MAD ranked its faces and endings, and with D3 chose the arrangement, and but for magnetic metals and some other magnets set the film's thinning and inner displacements and each slab's far face, which DFT holds as they are. r²SCAN+rVV10 in our DFT code (PAW, 480 eV, dipole correction) relaxed up to 6 Å on each side of the interface, and the same atoms of each slab alone, for up to three pairs of endings. The values are those of the pair with the highest work of separation less the cost of its two cuts, which is the potential's less what the bare slabs gain in DFT. Band edges are those of the unstrained bulk crystals in HSE06, plus any spin–orbit shift from r²SCAN in VASP, lined up by the atoms' potentials in each slab's middle, and followed to the interface along any field there.", "check_against_measurements": {"summary": "The valence offsets were compared with published measurements on 103 pairs, whatever face was measured, and the conduction offsets on 40, many of them derived from measured gaps. They were 0.91 and 0.93 eV off (root mean square). Half of the valence offsets were within 0.38 eV, but 19 missed by over 1 eV, and the worst by 3.9 eV. Sorted afterwards, those with a face that is said to be made neutral by a partly filled plane, or with a warning of a field, did no better than predicting no change, and those with a gap of over 6 eV were about 1.2 eV off. The work and the dipole are unchecked. About a fifth of the library was added after this comparison: most of its magnets, ordered alloys and semimetals, every crystal of over 24 atoms, and those with Pr, Nd or a noble gas.", "properties": {"valence offset": {"bar": "missed, with a mean error in a change of 0.92 eV, against a bar of 0.35 and 1.76 for predicting no change", "least_change_taken_as_resolved": "0.95 eV"}, "conduction offset": {"bar": "missed, with a mean error in a change of 0.70 eV, against a bar of 0.35 and 1.42 for predicting no change", "least_change_taken_as_resolved": "0.95 eV"}}}, "warnings": ["Under this face, InGaAs₂'s ordered cell has planes with unlike shares of In and Ga, where a random alloy's are alike. So its bare levels and the values belong to this ordering and ending, and needn't be the alloy's.", "InGaAs₂ is a small ordered cell, which stands for a crystal whose mixed atoms are usually disordered. Its gap and band edges may differ from a random one's by a few tenths of an eV.", "Nothing tests how far the two crystals would react in time, or whether this interface could be grown. Other faces, endings or oxygen contents can give very different values."], "caution": "Some of these results are doubtful; see the notes after them.", "substrate": {"formula": "InGaAs2", "space_group": "P-4m2", "lattice_lengths_A": [4.129, 4.129, 5.929], "face": "(100)", "cells_in_the_ending": 1, "outer_planes_before_relaxing": "InAs, GaAs at 2.1 Å", "on_the_relaxed_bare_face": "each element's outermost atom lies at a depth of 0.0 Å for As, 0.6 Å for In and 2.2 Å for Ga", "hse06_gap_eV": 0.56, "r2scan_rvv10_gap_without_spin_orbit_coupling_eV": 0.33, "spin_orbit_coupling_included": true, "bare_ionisation_energy_eV": 4.96, "bare_electron_affinity_eV": 4.4}, "film": {"formula": "KNO3", "space_group": "R3m", "lattice_lengths_A": [5.436, 5.436, 8.236], "face": "(11-20)", "cells_in_the_ending": 1, "outer_planes_before_relaxing": "O, KNO at 1.1 Å, O at 2.2 Å, O at 2.7 Å", "on_the_relaxed_bare_face": "each element's outermost atom lies at a depth of 0.0 Å for O, 0.9 Å for K and 1.0 Å for N", "note": "The lattice lengths are the unstrained crystal's, and the bare levels the strained film's.", "hse06_gap_eV": 5.05, "r2scan_rvv10_gap_without_spin_orbit_coupling_eV": 3.55, "spin_orbit_coupling_included": false, "bare_ionisation_energy_eV": 7.63, "bare_electron_affinity_eV": 2.58}, "fit": "3 cells of KNO₃(11-20) on 3 of InGaAs₂(100), with [1-10-1] along [010], in 73.4 Å² and 177 atoms; the film is strained by −0.7% and −4.7% in the plane and +1.7% along its normal", "values": {"valence_offset_eV": -3.9, "conduction_offset_eV": 0.59, "work_of_separation_J_per_m2": 0.45, "shortest_distance_across_A": 2.43, "interface_dipole_eV": -1.24, "alignment": "straddling (type I), with the lower conduction edge in InGaAs₂ and the higher valence edge in InGaAs₂"}, "standard_errors": {}, "definitions": {"valence_offset_eV": "The film's valence edge less the substrate's.", "conduction_offset_eV": "The film's conduction edge less the substrate's.", "work_of_separation_J_per_m2": "The energy to part the interface into two relaxed slabs, with the film still strained.", "shortest_distance_across_A": "The shortest distance between an atom of the substrate and one of the film.", "interface_dipole_eV": "How far joining raises the film's levels against the substrate's, from where a common vacuum level puts them."}, "search": ["the learned potential PET-MAD, with D3's dispersion, relaxed 32 placings of 2 pairs of endings, and has a work of separation of 0.47 J/m² for this one", "InGaAs₂ ends, before relaxing and in one cell of its face, in InAs, GaAs at 2.1 Å", "KNO₃ ends, before relaxing and in one cell of its face, in O, KNO at 1.1 Å, O at 2.2 Å, O at 2.7 Å", "InGaAs₂'s indices are on its ordered cell's axes, and its (100) is the (110) face of its parent zincblende"], "other_endings": ["in the same DFT with InGaAs₂ ending in GaAs, InAs at 2.1 Å, which ranks 0.09 J/m² behind: valence offset −3.60 eV, conduction offset +0.90 eV, dipole −1.16 eV and work of separation 0.35 J/m², with a bare ionisation energy of 5.19 eV for InGaAs₂ and O–Ga nearest across (its joined cell's furthest atom, of O, moved 0.89 Å; less sure, for a slab that may have changed form)"], "bonding": "shortest distance across 2.43 Å (O–In, the film's atom first); contacts within 1.17 times their covalent radii and 0.7 Å of both atoms' shortest: O–In 1.4 per nm² at 2.43 Å, K–As 4.1 per nm² at 3.18–3.32 Å", "structure": {"cell_A": [[4.129, 0.0, 0.0], [0.0, 17.787, 0.0], [0.0, 0.0, 57.6]], "symbols": "Ga As In As Ga As In As Ga As In As Ga As In As Ga As In As Ga As In As Ga As In As Ga As In As Ga As In As Ga As In As Ga As In As Ga As In As Ga As In As Ga As In As Ga As In As Ga As In As Ga As In As Ga As In As O K N O O O K N O O O K N O O O K N O O O K N O O O K N O O O K N O O O K N O O O K N O O O K N O O O K N O O O K N O O O K N O O O K N O O O K N O O O K N O O O K N O O O K N O O O K N O O O K N O O O K N O O", "substrate_atoms": 72, "positions_from_the_learned_potential_A": [[2.06, 2.57, 7.84], [4.12, 1.47, 7.07], [0.0, 0.03, 9.31], [2.06, 4.35, 9.5], [2.07, 2.94, 11.54], [0.0, 1.56, 11.48], [0.0, 0.0, 13.58], [2.06, 4.33, 13.58], [2.06, 2.96, 15.64], [0.0, 1.6, 15.64], [0.0, 0.0, 17.71], [2.06, 4.33, 17.71], [2.06, 2.96, 19.77], [0.0, 1.6, 19.77], [0.0, 0.0, 21.84], [2.06, 4.33, 21.84], [2.06, 2.96, 23.9], [0.0, 1.6, 23.9], [0.01, 17.77, 25.96], [2.06, 4.35, 25.9], [2.16, 3.0, 27.95], [0.09, 1.63, 27.98], [0.1, 17.61, 29.84], [2.23, 4.11, 30.08], [2.06, 8.5, 7.84], [4.12, 7.4, 7.07], [0.0, 5.96, 9.31], [2.06, 10.27, 9.5], [2.07, 8.87, 11.54], [0.0, 7.49, 11.48], [0.0, 5.93, 13.58], [2.06, 10.26, 13.58], [2.06, 8.89, 15.64], [0.0, 7.53, 15.64], [0.0, 5.93, 17.71], [2.06, 10.26, 17.71], [2.06, 8.89, 19.77], [0.0, 7.53, 19.77], [0.0, 5.93, 21.84], [2.06, 10.26, 21.84], [2.06, 8.89, 23.9], [0.0, 7.53, 23.9], [4.12, 5.96, 26.0], [2.06, 10.26, 25.96], [1.97, 8.94, 28.08], [4.06, 7.56, 28.08], [0.18, 5.61, 29.81], [1.82, 10.09, 30.23], [2.06, 14.43, 7.84], [4.12, 13.33, 7.07], [0.0, 11.89, 9.31], [2.06, 16.2, 9.5], [2.07, 14.8, 11.54], [0.0, 13.42, 11.48], [0.0, 11.86, 13.58], [2.06, 16.19, 13.58], [2.06, 14.82, 15.64], [0.0, 13.46, 15.64], [0.0, 11.86, 17.71], [2.06, 16.19, 17.71], [2.06, 14.82, 19.77], [0.0, 13.46, 19.77], [0.0, 11.86, 21.84], [2.06, 16.19, 21.84], [2.06, 14.82, 23.9], [0.0, 13.46, 23.9], [0.0, 11.88, 26.01], [2.07, 16.16, 25.95], [2.09, 14.89, 28.09], [4.12, 13.49, 28.08], [3.87, 11.62, 29.89], [2.17, 16.11, 30.19], [2.61, 13.17, 50.53], [0.59, 14.7, 49.62], [2.66, 12.36, 49.58], [3.42, 11.37, 49.63], [1.98, 12.56, 48.54], [1.26, 9.56, 47.91], [4.06, 11.69, 46.84], [1.75, 9.16, 46.84], [0.0, 14.34, 46.86], [1.28, 9.54, 45.74], [1.93, 12.44, 45.15], [0.64, 14.68, 44.05], [2.47, 12.16, 44.05], [3.61, 11.62, 44.05], [1.93, 12.44, 42.95], [1.24, 9.48, 42.39], [4.08, 11.71, 41.29], [1.79, 9.19, 41.29], [0.17, 14.59, 41.29], [1.24, 9.47, 40.19], [1.93, 12.44, 39.62], [0.64, 14.68, 38.52], [2.47, 12.16, 38.52], [3.61, 11.62, 38.52], [1.93, 12.44, 37.43], [1.28, 9.54, 36.8], [4.1, 11.72, 35.79], [1.77, 9.19, 35.71], [0.1, 14.35, 35.58], [1.31, 9.64, 34.63], [2.22, 12.64, 33.82], [0.77, 14.74, 32.85], [2.97, 12.35, 32.87], [3.8, 11.43, 32.97], [2.91, 13.02, 31.79], [3.99, 1.31, 50.53], [1.97, 2.84, 49.62], [4.04, 0.5, 49.58], [0.67, 17.3, 49.63], [3.35, 0.7, 48.54], [2.63, 15.49, 47.91], [1.31, 17.61, 46.84], [3.13, 15.09, 46.84], [1.38, 2.48, 46.86], [2.66, 15.47, 45.74], [3.31, 0.58, 45.15], [2.02, 2.82, 44.05], [3.85, 0.3, 44.05], [0.86, 17.55, 44.05], [3.3, 0.58, 42.95], [2.62, 15.4, 42.39], [1.33, 17.64, 41.29], [3.16, 15.12, 41.29], [1.54, 2.73, 41.29], [2.62, 15.4, 40.19], [3.31, 0.58, 39.62], [2.02, 2.82, 38.52], [3.85, 0.3, 38.52], [0.86, 17.55, 38.52], [3.3, 0.58, 37.43], [2.74, 15.43, 36.73], [1.33, 17.59, 35.8], [3.23, 15.1, 35.62], [1.33, 2.47, 35.66], [2.76, 15.57, 34.56], [3.38, 0.76, 33.99], [1.95, 2.82, 33.0], [4.03, 0.44, 32.99], [0.77, 17.34, 33.04], [3.85, 1.08, 31.9], [1.24, 7.24, 50.53], [3.34, 8.77, 49.62], [1.29, 6.43, 49.58], [2.04, 5.44, 49.63], [0.6, 6.63, 48.54], [4.01, 3.63, 47.91], [2.68, 5.76, 46.84], [0.38, 3.23, 46.84], [2.75, 8.41, 46.86], [4.03, 3.61, 45.74], [0.55, 6.51, 45.15], [3.39, 8.75, 44.05], [1.1, 6.23, 44.05], [2.23, 5.69, 44.05], [0.55, 6.51, 42.95], [3.99, 3.55, 42.39], [2.7, 5.78, 41.29], [0.41, 3.26, 41.29], [2.92, 8.66, 41.29], [3.99, 3.54, 40.19], [0.55, 6.51, 39.62], [3.39, 8.75, 38.52], [1.1, 6.23, 38.52], [2.23, 5.69, 38.52], [0.55, 6.51, 37.43], [4.0, 3.61, 36.79], [2.63, 5.79, 35.77], [0.34, 3.24, 35.69], [2.77, 8.43, 35.69], [4.0, 3.68, 34.62], [0.46, 6.72, 34.07], [3.37, 8.87, 32.98], [0.89, 6.26, 32.99], [1.84, 5.47, 32.96], [0.35, 6.68, 31.91]], "relaxed_positions_A": [[2.06, 2.57, 7.84], [4.12, 1.47, 7.07], [0.0, 0.03, 9.31], [2.06, 4.35, 9.5], [2.07, 2.94, 11.54], [0.0, 1.56, 11.48], [0.0, 0.0, 13.58], [2.06, 4.33, 13.58], [2.06, 2.96, 15.64], [0.0, 1.6, 15.64], [0.0, 0.0, 17.71], [2.06, 4.33, 17.71], [2.06, 2.96, 19.77], [0.0, 1.6, 19.77], [0.0, 0.0, 21.84], [2.06, 4.33, 21.84], [2.06, 2.96, 23.9], [0.0, 1.6, 23.9], [0.02, 17.76, 25.95], [2.06, 4.35, 25.92], [2.17, 2.99, 27.96], [0.1, 1.62, 27.98], [0.11, 17.59, 29.81], [2.25, 4.1, 30.1], [2.06, 8.5, 7.84], [4.12, 7.4, 7.07], [0.0, 5.96, 9.31], [2.06, 10.27, 9.5], [2.07, 8.87, 11.54], [0.0, 7.49, 11.48], [0.0, 5.93, 13.58], [2.06, 10.26, 13.58], [2.06, 8.89, 15.64], [0.0, 7.53, 15.64], [0.0, 5.93, 17.71], [2.06, 10.26, 17.71], [2.06, 8.89, 19.77], [0.0, 7.53, 19.77], [0.0, 5.93, 21.84], [2.06, 10.26, 21.84], [2.06, 8.89, 23.9], [0.0, 7.53, 23.9], [4.12, 5.95, 25.98], [2.07, 10.26, 25.98], [1.97, 8.93, 28.07], [4.06, 7.55, 28.08], [0.2, 5.6, 29.78], [1.83, 10.07, 30.24], [2.06, 14.43, 7.84], [4.12, 13.33, 7.07], [0.0, 11.89, 9.31], [2.06, 16.2, 9.5], [2.07, 14.8, 11.54], [0.0, 13.42, 11.48], [0.0, 11.86, 13.58], [2.06, 16.19, 13.58], [2.06, 14.82, 15.64], [0.0, 13.46, 15.64], [0.0, 11.86, 17.71], [2.06, 16.19, 17.71], [2.06, 14.82, 19.77], [0.0, 13.46, 19.77], [0.0, 11.86, 21.84], [2.06, 16.19, 21.84], [2.06, 14.82, 23.9], [0.0, 13.46, 23.9], [0.01, 11.88, 25.99], [2.08, 16.16, 25.96], [2.1, 14.88, 28.09], [4.14, 13.49, 28.1], [3.87, 11.59, 29.85], [2.18, 16.09, 30.21], [2.61, 13.21, 50.5], [0.59, 14.74, 49.58], [2.66, 12.39, 49.54], [3.42, 11.41, 49.6], [1.98, 12.6, 48.51], [1.26, 9.6, 47.88], [4.06, 11.72, 46.81], [1.75, 9.19, 46.81], [0.0, 14.38, 46.82], [1.28, 9.58, 45.71], [1.93, 12.48, 45.12], [0.64, 14.71, 44.02], [2.48, 12.19, 44.02], [3.61, 11.66, 44.02], [1.93, 12.47, 42.92], [1.24, 9.51, 42.35], [4.08, 11.75, 41.25], [1.79, 9.23, 41.26], [0.17, 14.62, 41.25], [1.24, 9.51, 40.16], [1.93, 12.48, 39.59], [0.64, 14.71, 38.49], [2.48, 12.19, 38.49], [3.61, 11.66, 38.49], [1.93, 12.47, 37.39], [1.29, 9.58, 36.84], [4.09, 11.73, 35.74], [1.78, 9.21, 35.74], [0.09, 14.36, 35.62], [1.29, 9.63, 34.66], [2.15, 12.62, 33.89], [0.7, 14.69, 32.78], [2.89, 12.33, 32.93], [3.73, 11.42, 33.03], [2.82, 13.0, 31.86], [3.99, 1.35, 50.5], [1.97, 2.88, 49.58], [4.04, 0.54, 49.54], [0.67, 17.34, 49.6], [3.36, 0.74, 48.51], [2.64, 15.53, 47.88], [1.31, 17.65, 46.81], [3.13, 15.12, 46.81], [1.38, 2.52, 46.82], [2.66, 15.5, 45.71], [3.31, 0.62, 45.12], [2.02, 2.86, 44.02], [3.85, 0.33, 44.02], [0.86, 17.59, 44.02], [3.31, 0.62, 42.92], [2.62, 15.44, 42.35], [1.33, 17.68, 41.25], [3.16, 15.16, 41.26], [1.55, 2.77, 41.25], [2.62, 15.44, 40.16], [3.31, 0.62, 39.59], [2.02, 2.86, 38.49], [3.85, 0.33, 38.49], [0.86, 17.59, 38.49], [3.31, 0.62, 37.39], [2.74, 15.48, 36.75], [1.31, 17.59, 35.75], [3.21, 15.11, 35.64], [1.32, 2.47, 35.7], [2.72, 15.54, 34.58], [3.34, 0.75, 34.03], [1.85, 2.75, 32.95], [3.99, 0.42, 33.02], [0.72, 17.31, 33.08], [3.8, 1.05, 31.93], [1.24, 7.28, 50.5], [3.35, 8.81, 49.58], [1.29, 6.47, 49.54], [2.05, 5.48, 49.6], [0.6, 6.67, 48.51], [4.01, 3.67, 47.88], [2.68, 5.79, 46.81], [0.38, 3.26, 46.81], [2.76, 8.45, 46.82], [4.03, 3.65, 45.71], [0.56, 6.55, 45.12], [3.39, 8.79, 44.02], [1.1, 6.26, 44.02], [2.23, 5.73, 44.02], [0.55, 6.55, 42.92], [4.0, 3.58, 42.35], [2.71, 5.82, 41.25], [0.41, 3.3, 41.26], [2.92, 8.69, 41.25], [4.0, 3.58, 40.16], [0.56, 6.55, 39.59], [3.39, 8.79, 38.49], [1.1, 6.26, 38.49], [2.23, 5.73, 38.49], [0.55, 6.55, 37.39], [4.02, 3.66, 36.82], [2.62, 5.79, 35.73], [0.34, 3.25, 35.72], [2.78, 8.45, 35.73], [3.96, 3.65, 34.65], [0.5, 6.74, 34.11], [3.33, 8.84, 32.94], [0.92, 6.26, 33.03], [1.84, 5.43, 33.03], [0.4, 6.67, 31.95]], "largest_force_eV_per_A": 0.201}, "notes_on_the_results": {"warnings": ["The calculated cell of KNO₃ differs in shape from its measured one by over 5%, so the fit and the strains may not be the real crystal's.", "In the joined cell, through much of the slab of KNO₃, some distances between neighbours have changed by about 0.4 Å beyond any strain, so it may no longer have the structure that is named."]}, "run_times": ["structure search with the learned potential PET-MAD and D3 (177 atoms): 533 s on 16 vCPUs (Intel Xeon).", "r²SCAN+rVV10 potentials and edges of a bulk crystal in our DFT code, 2 runs (4 to 5 atoms): 4 to 6 s each on 16 vCPUs (AMD EPYC).", "HSE06 band edges of a bulk crystal in our DFT code, 2 runs (4 to 5 atoms): 7 to 14 s each on 16 vCPUs (AMD EPYC).", "r²SCAN+rVV10 relaxation of a slab in our DFT code, 5 runs (72 to 177 atoms): 43 to 2,200 s each on 16 vCPUs (AMD EPYC, Intel Xeon).", "r²SCAN+rVV10 single point of a slab in our DFT code, 5 runs (72 to 177 atoms): 54 to 534 s each on 16 vCPUs (AMD EPYC, Intel Xeon)."]}